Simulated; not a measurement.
{"formula": "RbYbGaTe3", "space_group": "Cmcm", "property": "plasma frequency and Fermi velocity", "method": {"name": "r²SCAN+rVV10", "program": "The DFT code and BoltzTraP2 26.3.1", "known_error": "In our tests on 28 metals, its plasma frequencies missed the measured ones by 13% in the median and were mostly too high, most of all in the magnets Fe and FeSn, at 1.7 and 2.6 times the measured."}, "notes": ["BoltzTraP2 interpolated the bands from 4350 irreducible k-points. The sums over the Fermi surface are at 300 K, without spin–orbit coupling. The plasma frequency is Drude's, unscreened. All electrons are taken to have one mean free path λ, which isn't calculated. Correlations that make electrons heavier are left out.", "r²SCAN+rVV10 puts ytterbium's filled 4f states too high, so the real crystal may be a semiconductor, with no Fermi surface.", "These are the figures of the magnetic order that is given, and can change much with that order.", "The remaining notes are on the crystal's structure and ground state.", "r²SCAN binds trivalent Yb too weakly, by about 0.6 eV for each Yb atom beyond its usual error, and divalent YbCl₂ by 0.4, in our tests against measurement.", "r²SCAN+rVV10 can give a metal moments that are too large, or that the real one lacks, and can choose the wrong order."], "caution": "The crystal's structure or ground state is in some doubt; see the notes after the results.", "values": {"plasma_frequency_eV": 1.48, "rms_fermi_velocity_1e5_m_per_s": 1.85, "resistivity_times_mean_free_path_1e-16_ohm_m2": 82.0, "lowest_plasma_frequency_eV": 0.33, "highest_plasma_frequency_eV": 2.34, "resistivity_times_mean_free_path_along_best_axis_1e-16_ohm_m2": 34.3, "resistivity_times_mean_free_path_along_worst_axis_1e-16_ohm_m2": 875, "spin_polarisation_of_current_percent": 26}, "structure": {"cell": {"a": 4.493, "b": 15.853, "c": 11.762}, "sites": [["Rb", "4c", 0, 0.2532, 0.25], ["Yb", "4a", 0, 0, 0], ["Ga", "4c", 0, 0.5382, 0.25], ["Te", "4c", 0, 0.9376, 0.25], ["Te", "8f", 0, 0.3706, 0.5643]], "relaxed_in": "r²SCAN+rVV10", "starting_structure": "a calculated one from the Open Quantum Materials Database"}, "ground_state": {"method": "r²SCAN+rVV10", "program": "dft", "energy_above_hull_meV_per_atom": 31, "magnetic_order": "ferromagnetic", "kind_of_order_is_decided_in_this_method": false}, "notes_on_the_results": {"notes": ["The plasma frequency is 2.34 eV along a, 0.98 along c and 0.33 along b, with a root mean square of 1.48.", "The resistivity times λ is 34.3 × 10⁻¹⁶ Ω m² along a, 159 along c and 875 along b, with a harmonic mean of 82.0.", "The mean plasma frequency is 1.17 eV for the majority spin and 0.90 eV for the minority spin, which add in squares. In these sums the two spins have 0.06 and 0.79 states per eV and atom, with root-mean-square velocities of 5.74 and 1.16 × 10⁵ m/s. With one relaxation time, the current's spin polarisation is 26%, in favour of the majority spin.", "The remaining notes are on the crystal's structure and ground state.", "The magnetic order is undecided, since the lowest states are too close to rank with confidence.", "r²SCAN puts ytterbium's filled 4f states too high, which often closes a gap, and then makes its magnetic order unreliable. In that functional the crystal's electrons nearly fill whole bands, so the real one may well be a semiconductor.", "Spin–orbit coupling takes the ground state's density of states at the Fermi level from 0.71 to 1.42 per eV per atom. So large a change may come from a sharp peak, and is then unreliable.", "Its moment on Yb probably comes from its 4f states lying too high, since divalent Yb has none."]}, "run_times": {"this_property": ["r²SCAN+rVV10 single point with band energies, 20 runs (12 atoms, 320 k-points, spin-polarised): from 37 s (bands at 48 k-points) to 3.1 min (bands at 621 k-points) on 16 vCPUs, summing to 34 min.", "BoltzTraP2, band interpolation and Boltzmann transport, 5 runs (12 atoms, 20 bands): from 4 s (48 irreducible k-points) to 16 s (1,615 irreducible k-points) on 4 vCPUs (AMD EPYC), summing to 36 s.", "BoltzTraP2, band interpolation and Boltzmann transport (12 atoms, 20 bands, 4,350 irreducible k-points): 68 s on 32 vCPUs (Intel Xeon).", "Together these used 9.7 vCPU-hours."]}}